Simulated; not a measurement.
{"material": "amorphous Zn₆₉In₃₁ oxide", "nominal_atomic_percent": {"In": 14.39, "O": 53.6, "Zn": 32.02}, "how_its_cells_were_made": "The learned potential PET-MAD-S 1.6 cooled 6 melts of about 98 atoms (starting temperature 2800 to 2900 K) at 61 to 65 K/ps, with its pressure corrected to DFT's, to 45% of their starting temperature, and then to 300 K in a few ps. VASP, in r²SCAN+rVV10 without spin, then relaxed each glass's atoms and volume at 0 K. Springs kept the hot anions from pairing. So fast a quench leaves more disorder than a real glass has, and the composition may really crystallise or unmix.", "cells": 6, "density": {"method": "The volume that VASP's r²SCAN+rVV10 gave after the learned potential's quench.", "known_error": "It was 4% from the measured density (root mean square) in 45 oxide glasses and dense films.", "g_per_cm3": 6.1}, "thermal_conductivity": {"method": "Calculated by the harmonic theory of Allen and Feldman, in r²SCAN+rVV10 without spin, by our plane-wave PAW DFT code. That relaxed each cell's atoms again at its volume, to 0.003 eV/Å, and found its force constants by perturbation theory, at 500 eV and Γ. They were interpolated to 4×4×4 wavevectors, with the long-ranged forces of the Born charges. A mode's diffusivity sums its couplings to the others by the heat flux, and we gave that sum's delta function a Gaussian's standard deviation of 0.93 to 0.97 meV, which is four spacings of the lower half of the modes. The modes have Bose–Einstein statistics, and the structure is frozen at every temperature. Anharmonicity, the long free paths of sound waves, any electrons' heat and a film's interfaces are left out.", "known_error": "It usually reads low, and it failed its check on films. For about 55 bulk oxide glasses at room temperature, it gave a median 0.8 of the measured value, and 0.65 to 1.1 for eight in ten. About a quarter of those were measured as diffusivities, which we multiplied by our own heat capacities. For 19 oxide and nitride films the median was 0.8 too, but that range was 0.5 to 1.6, and it predicted the changes between one laboratory's films no better than assuming none. In–Zn and In–Ga–Zn oxides read 0.45 to 0.75, and no oxide of Hf or Zr could be checked. Other temperatures are nearly unchecked, and the cold values can be much lower still, as Si₃N₄'s was at 100 K.", "numerical_tests": "In tests on three to fourteen oxide cells each, other k-points, a higher cutoff or HSE06 moved the value at 300 K by under 2%. Twice the atoms moved Al₂O₃'s by 2%, and SiO₂'s by −1 ± 8%. VASP's force constants, with our own sum, agreed within 3% in two cells.", "cautions": ["Some of these results are doubtful; see the notes after them."], "at_300_k_w_per_m_k": 0.804, "its_standard_error_over_the_cells": 0.01, "by_cell_at_300_k_w_per_m_k": {"1": 0.76, "2": 0.826, "3": 0.77, "4": 0.856, "5": 0.809, "6": 0.805}, "thermal_diffusivity_at_300_k_mm2_per_s": 0.301, "by_temperature_w_per_m_k": {"100 K": 0.478, "150 K": 0.613, "200 K": 0.703, "250 K": 0.763, "300 K": 0.804, "400 K": 0.853, "500 K": 0.879, "600 K": 0.893}, "notes_on_the_results": {"cautions": ["In cell 4, the Bragg reflections are near or over our limit for a glass, so there may be some crystalline order.", "In cell 3, some interpolated modes away from Γ are imaginary, and are left out."]}}, "minimum_thermal_conductivity": {"method": "Cahill and Pohl's formula, for comparison, with the speeds of sound from Voigt's averages of VASP's r²SCAN+rVV10 elastic constants. For those a learned potential proposed how the ions follow a strain.", "known_error": "For about 75 oxides and nitrides, the value at 300 K was a median 1.0 times the measured one, and 0.7 to 1.6 for eight in ten. Such cells' Young's moduli average about a fifth under the measured ones, so the speeds are probably a tenth low.", "longitudinal_and_transverse_speeds_km_per_s": [5.09, 2.43], "at_300_k_w_per_m_k": 0.92, "at_high_temperature_w_per_m_k": 1.0}, "thermodynamics": {"method": "Our harmonic sums over the same r²SCAN+rVV10 modes of our DFT code, at constant volume.", "known_error": "They weren't checked against measurements. They leave out anharmonicity, expansion, the glass transition and the configurational entropy.", "heat_capacity_j_per_g_k": {"100 K": 0.207, "150 K": 0.294, "200 K": 0.359, "250 K": 0.405, "300 K": 0.438, "400 K": 0.477, "500 K": 0.498, "600 K": 0.511}, "vibrational_entropy_at_300_k_j_per_k_and_mole_of_atoms": 23.3, "zero_point_energy_mev_per_atom": 57.7}, "vibrations": {"method": "Our sums over the same harmonic r²SCAN+rVV10 modes and Allen–Feldman diffusivities of our DFT code, with the cells pooled. A participation ratio is 1 where all atoms share a mode's energy equally.", "known_error": "They weren't checked against measurements. In four cells of various glasses, VASP's wavenumbers agreed within about 5 cm⁻¹ (root mean square). So small a cell describes the lowest band poorly, and overstates a localised mode's participation ratio.", "columns": ["per cent of the modes", "their mean diffusivity in mm²/s", "per cent of the conductivity at 300 K", "their mean participation ratio at Γ", "per cent of the infrared intensity at Γ, by the Born charges of every cell"], "by_wavenumber_per_cm": {"0 to 50": [1.9, 0.876, 6.7, 0.19, 0.2], "50 to 100": [11.1, 0.424, 19.2, 0.32, 1.0], "100 to 150": [14.5, 0.388, 22.4, 0.34, 1.6], "150 to 200": [9.5, 0.379, 14.0, 0.38, 2.7], "200 to 250": [8.5, 0.264, 8.4, 0.37, 4.2], "250 to 300": [6.6, 0.149, 3.5, 0.28, 9.6], "300 to 350": [6.1, 0.181, 3.7, 0.22, 15.1], "350 to 400": [6.6, 0.206, 4.3, 0.24, 21.0], "400 to 450": [7.1, 0.248, 5.2, 0.27, 19.3], "450 to 500": [7.3, 0.238, 4.7, 0.27, 11.6], "500 to 550": [7.2, 0.221, 3.9, 0.26, 6.1], "550 to 600": [6.7, 0.172, 2.6, 0.21, 4.3], "600 to 650": [5.0, 0.11, 1.1, 0.12, 2.4], "650 to 700": [1.7, 0.033, 0.1, 0.05, 0.7], "700 to 750": [0.1, 0.011, 0.0, 0.01, 0.1]}}, "dielectric_response": {"method": "Perturbation theory in r²SCAN+rVV10 by our DFT code, on a shifted 2×2×2 mesh, with the ions' part from the harmonic modes at Γ. One soft mode can dominate that part in a cell, so these are medians over every cell.", "known_error": "These weren't themselves checked against measurements. In 356 oxide cells both constants were a median 2% above those of a method in VASP, whose static constant erred by about 25% against measured oxides. That one was 1.6 to 1.8 times too high for five of nine films with much La or Zr, and only 0.4 to 0.6 of the four highest measured constants, those of Nb₂O₅, SrTa₂O₆, LaLuO₃ and a bismuth borate.", "electronic_dielectric_constant": 4.54, "static_dielectric_constant": 13.6, "mean_born_charges_e": {"In": 3.16, "O": -2.11, "Zn": 2.11}}, "run_times": ["r²SCAN+rVV10 relaxation, perturbation theory with a field and Allen–Feldman sums in our DFT code, 6 runs (97 to 99 atoms): 516 to 761 s each on 16 vCPUs (AMD EPYC)."]}